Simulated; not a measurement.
{"formula": "SrCaZnSbAs", "space_group": "Cmc2_1", "property": "Mössbauer parameters", "of": {"nucleus": "121Sb"}, "method": {"name": "r²SCAN+rVV10", "program": "dft", "known_error": "In our tests its isomer shifts missed 16 measured ones by 0.5 mm/s on average, and its quadrupole couplings missed 83 measured ones of various elements, three of them Sb's, by 10% in the median."}, "notes": ["The parameters are for atoms at rest. Velocities are for the γ ray of 37.13 keV. The coupling is eQVzz, for the ground level's tabulated quadrupole moment Q of −543 mb (Stone, IAEA, INDC(NDS)-0833, 2021).", "The isomer shift is against InSb, from the density at the nucleus by a straight line that is fitted to the measured shifts of 16 sites. In our tests that line put InSb itself at +0.47 mm/s, and not at zero. How well it ranks similar crystals hasn't been tested.", "Spin–orbit coupling is left out, which can move the gradients at and beside Sb. In our tests it moved some heavy elements' by next to nothing, and Bi's in Bi₂Se₃ by over half.", "The remaining notes are on the crystal's structure and ground state.", "Without spin–orbit coupling, a narrow gap in r²SCAN+rVV10 of a compound of Sb, Te, Hg or Tl can be too wide as well as too narrow.", "With spin–orbit coupling a gap in r²SCAN+rVV10 is usually too narrow, so it needn't be nearer the real one than the gap without."], "structure": {"cell": {"a": 4.406, "b": 17.424, "c": 6.981}, "sites": [["Sr", "4a", 0, 0.1928, 0], ["Ca", "4a", 0, 0.0167, 0.2731], ["Zn", "4a", 0, 0.4113, 0.1219], ["Sb", "4a", 0, 0.165, 0.516], ["As", "4a", 0, 0.4427, 0.4902]], "relaxed_in": "r²SCAN+rVV10", "starting_structure": "a calculated one from the Open Quantum Materials Database"}, "values": {"sites": {"Sb": {"isomer_shift_mm_per_s": 1.38, "quadrupole_coupling_mm_per_s": 6.53, "Vzz_1e21_V_per_m2": -14.9, "asymmetry": 0.27, "Vzz_axis": "at 85° to its shortest bond (to Zn)"}}}, "ground_state": {"method": "r²SCAN+rVV10", "program": "dft", "energy_above_hull_meV_per_atom": 0, "magnetic_order": "none"}, "notes_on_the_results": {"notes": ["By Löwdin's projections, Sb's valence shell holds 1.57 s and 4.26 p electrons, of which the p orbital along the axis of Vzz holds 1.48 electrons, and the two across it 1.39 each on average. These counts move charge from anions to cations, so they compare only between sites with like neighbours, and to about 0.03 electron. In our tests an imbalance of under 0.2 electron followed the gradient poorly. In a few test crystals an s electron was worth about −19 mm/s of shift, and a p electron +1."]}, "run_times": {"this_property": ["r²SCAN+rVV10 single point with electric field gradients (10 atoms, 162 k-points): 30 s on 4 vCPUs (AMD EPYC).", "r²SCAN+rVV10 single point (10 atoms, 162 k-points): 44 s on 4 vCPUs (AMD EPYC).", "Together these used 4.9 vCPU-minutes."]}}